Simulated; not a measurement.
{"formula": "Bi2O3", "space_group": "P31c", "property": "surface energy and band edges", "of": {"face": "(1 1 -2 0)", "terminations": ["Bi, with O at 0.44 Å and O at 0.68 Å beneath it as cut", "Bi, with O at 0.40 Å and O at 0.60 Å beneath it as cut"]}, "method": {"name": "r²SCAN on a slab", "program": "dft"}, "notes": ["The cut isn't flat, but goes round some atoms.", "The slab's two sides differ, so its energy and stress are their means, and any pair of numbers is in the order of the terminations.", "The slab is bare and stoichiometric. A learned potential (PET-OMat) chose its cut.", "The values leave out spin–orbit coupling.", "The remaining notes are on the crystal's structure and ground state.", "With spin–orbit coupling a gap in r²SCAN is usually too narrow, so it needn't be nearer the real one than the gap without."], "caution": "Some of these results are doubtful; see the notes after them.", "structure": {"cell": {"a": 7.803, "c": 6.087}, "sites": [["Bi", "2b", "1/3", "2/3", 0], ["Bi", "6c", 0.1435, 0.3413, 0.4979], ["O", "6c", 0.0807, 0.4922, 0.8005], ["O", "6c", 0.116, 0.867, 0.1173]], "relaxed_in": "r²SCAN", "starting_structure": "a calculated one from the Materials Project", "slab": {"atoms": 100, "thickness_A": 19.5, "surface_cell": {"a": 6.09, "b": 13.52, "gamma": 90.0}}}, "values": {"mean_surface_energy_J_per_m2": null, "ionisation_energy_eV": null, "electron_affinity_eV": null}, "ground_state": {"method": "r²SCAN", "program": "dft", "energy_above_hull_meV_per_atom": 35, "magnetic_order": "none"}, "notes_on_the_results": {"notes": ["As cut, the slab has an electric field inside, from a polar cut or from charge that passes between its sides, and it wasn't relaxed. Another termination of this face needn't have one. Such a field tilts a slab's levels, and makes its energy depend on its thickness. So its figures are unreliable, and none is given as a value.", "The cut breaks 9.7 Bi–O (2.37 to 2.40 Å) bonds per nm², besides 4.9 Bi–O (2.91 Å) contacts, for the two new faces together.", "The remaining notes are on the crystal's structure and ground state.", "The crystal lies 35 meV per atom above another structure of this formula, a measured one (COD 1526458) in space group P2_1/c.", "Without spin–orbit coupling, a wide gap in r²SCAN of an oxide of Bi is typically within about 10% of the measured edge of absorption."], "on_the_method": {"known_error": "None applies, since it gives no value."}}, "run_times": {"this_property": ["The learned potential PET-OMat, first guess at the structure, which DFT may not use (20 atoms): 9 s on 4 vCPUs (Intel Xeon).", "The learned potential PET-OMat, screening and relaxations of candidate slabs, 5 runs (at most 128 atoms): from 1.9 min to 6.3 min (both of those: 1 face) on 16 vCPUs (AMD EPYC), summing to 21 min.", "r²SCAN relaxation in a fixed cell, 4 runs (9 k-points, cell with vacuum): from 22 s (40 atoms, 6 steps) to 56 s (60 atoms, 9 steps) on 16 vCPUs (AMD EPYC), summing to 2.8 min.", "r²SCAN single point, 18 runs: from 21 s (40 atoms, 12 k-points, cell with vacuum) to 9.1 min (120 atoms, 36 k-points, cell with vacuum) on 16 vCPUs (AMD EPYC), summing to 37 min.", "r²SCAN single point, 7 runs: from 14 s (20 atoms, 36 k-points) to 27 s (20 atoms, 48 k-points) on 4 vCPUs (AMD EPYC), summing to 2.6 min.", "r²SCAN single point with band energies, 2 runs (60 atoms, 12 k-points, bands at 20 k-points, cell with vacuum): 72 to 79 s each on 16 vCPUs (AMD EPYC).", "r²SCAN single point with band energies (20 atoms, 36 k-points, bands at 1 k-point): 13 s on 4 vCPUs (AMD EPYC).", "HSE06 single point with band energies (20 atoms, 36 k-points, bands at 1 k-point): 52 s on 16 vCPUs (AMD EPYC).", "HSE06 single point, 2 runs (40 atoms, 4 k-points, cell with vacuum): 42 to 49 s each on 16 vCPUs (AMD EPYC).", "Together these used 18 vCPU-hours.", "These runs were for 7 cuts of its faces together."]}}